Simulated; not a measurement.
{"formula": "GaP", "crystal": "GaP", "space_group": "F-43m", "property": "how much a point defect lowers the lattice thermal conductivity", "of": {"defect": "F on P's site", "site": "4c (0.25, 0.25, 0.25)", "charge": 2, "unpaired_electrons": 0, "guest's_distance_from_that_site_in_r²SCAN_Å": 0.67, "masses_amu": {"F": 19.0, "P": 31.0}, "1e20_per_cm3_as_percent_of_the_atoms": 0.2}, "series": ["Defects on P's site in GaP, at a charge of +2, as scatterers of heat", "F on P's site in GaP, at each charge, as a scatterer of heat", "F on P's site in different crystals, at a charge of +2, as a scatterer of heat"], "method": {"programs": "VASP 6.6.1 for the forces, phono3py 4.13 for three-phonon scattering and the Boltzmann equation, FourPhonon 1.3 for four-phonon scattering, and our own scripts for the sum over the three lowest branches, isotope scattering (by Tamura's formula), relaxations, force constants and T-matrix", "steps": ["The defect's spin and starting structure were taken from a separate search of ours in VASP, among several structures. By that search's energies in r²SCAN, set against HSE06's band edges, this is its stable charge for Fermi levels from 0 to 0.74 eV above the valence-band top, in a gap of 2.26 eV.", "It was relaxed in r²SCAN in supercells of 64 and 216 sites, and from r²SCAN's structure in HSE06 and in PBEsol in 64, each at that method's own lattice constants, in a uniform background charge. Since one k-point can distort a defect in the small supercell, r²SCAN relaxed it there with 4 symmetric ones, and the force that one alone then leaves was taken out of the other two methods' relaxations. Its distances and stretching constants are given for the large supercell in r²SCAN, and for the small one in the other two.", "In each of those, force constants were calculated for the guest and its first neighbours, and for any far-moved or spin-bearing atoms and their neighbours, by moves of ±0.02 Å, with symmetry used for equivalent atoms. In r²SCAN's small supercell that was done for the nearest 17 atoms, out to about the second neighbours, and every method takes the outer ones' part from there. HSE06 and PBEsol take the change from the small supercell to the large one from r²SCAN. Further out, to about 11 Å, the change in the force constants comes from the defect's strain and the pure crystal's third-order constants.", "Each phonon's rate of scattering is the T-matrix's, which holds to all orders for one defect in an endless crystal (after Mingo and others, 2010). It's averaged over the defect's orientations, multiplied by the concentration, and added to the phonon's other rates. A rate that is given for a frequency is a weighted mean over the phonons within about 12% of it, each scaled to it as the fourth power (or within about 20% and as the square, for the pure crystal's). So near a sharp resonance it can be far from the rate at that very frequency. Mass and bonds interfere, so their separate parts don't add up to the whole. A resonance here is a frequency at which one scattering channel's phase shift rises through an odd multiple of π/2, where that channel scatters as strongly as it can. It may be sharp or very broad, and is counted only if the shift goes on by at least 0.1π before it falls back. The shifts are found with the crystal's spectrum smoothed over about 0.2% of its highest frequency, so a resonance that needs a sharper feature of that spectrum, such as a flat band's edge, isn't counted. In 200 tests on coarser grids of frequencies and wavevectors, 96% gave the same result within 3%. In the others the lowest resonance moved by up to 60%, or was found on only one grid.", "The pure crystal was relaxed in each method, at 0 K and with no thermal expansion. HSE06's was relaxed in r²SCAN with the hybrid's change in the forces and stress added, as found in a supercell of 64 atoms.", "Its harmonic force constants come from moving each atom by ±0.02 Å, in r²SCAN in a supercell of 216 atoms. HSE06's and PBEsol's are those, plus the method's own difference from r²SCAN in 64 atoms. Each supercell has one k-point, away from Γ, and a cutoff of 420 eV. The host's Ga has its d shell in the PAW core. The dipoles' long-range part has VASP's Born charges in PBEsol, and the electronic permittivity in r²SCAN from our DFT code. It's multiplied by 1.02 in HSE06 and 0.89 in PBEsol, as fitted to their distant force constants.", "Its third- and fourth-order constants were fitted to the forces in small, randomly shaken supercells, in r²SCAN and in PBEsol. HSE06 has no fit of its own. It takes r²SCAN's, with the third order multiplied by 1.01, the ratio of the two methods' cubic forces in one shaken supercell.", "The conductivity is the lattice's alone, with three-phonon, four-phonon and natural isotope scattering, and is a mean over directions unless one is named. Relaxation times were summed over a mesh of 29,791 wavevectors, except in the three lowest branches, which our own script summed over 6,000 distinct ones that crowd towards Γ. There the three- and four-phonon rates are interpolated, with the three-phonon ones near Γ calculated on meshes two and four times as fine. For longer waves than were calculated, both are taken to fall as the square of the frequency. What the full solution of the Boltzmann equation adds to the relaxation times' result was taken from a mesh of 9,261 wavevectors, and the tunnelling between branches was added."], "known_error": "This method missed our pass mark against measurements at 300 K. For 11 impurities that give few free carriers, r²SCAN's added thermal resistivity is typically off by a factor of 1.6, either way, where the mark was 1.5. The worst three are off by 2.5 to 3, and the conductivity itself typically by 22%. Of 21 pairs of their samples that differ clearly, 15 are in the right order. A twelfth impurity gave no result. It's much worse for dopants that give free carriers. For five in Si, 3C-SiC and GaN, the measured added resistivity is typically four times r²SCAN's, and can be far more, probably because the carriers' own scattering is left out. So these values aren't those of a crystal with that many free carriers. The change in the force constants is cut off beyond the nearest atoms, in every method alike. Against r²SCAN's own forces for a frozen sound wave, on ten dopants, that put the bonds' part of the scattering off by about 10% in the middle of the acoustic band, and by a typical factor of 1.5 (2.7 at worst) at the lowest frequencies tested, either way. Against published calculations of 12 defects, r²SCAN's added resistivity is within 40% for nine. For three shallow dopants it's about two to four times smaller than theirs, which we haven't explained."}, "results": {"r²SCAN": {"mean_conductivity_at_300_K_without_free_carriers_W_per_m_K": {"pure": 103, "1e17 per cm³": 101, "1e18 per cm³": 92.7, "1e19 per cm³": 62.1, "1e20 per cm³": 28.9, "1e21 per cm³": 11.1}, "defects_per_cm3_that_lower_it_by": {"a tenth": 1e+18, "half": 1.9e+19}, "with_1e20_defects_per_cm3": {"fall_at_300_K_percent": 72, "added_thermal_resistivity_at_300_K_m_K_per_kW": 25, "conductivity_at_300_K_with_part_of_the_scattering_W_per_m_K": {"the change of mass alone": 99.9, "the change of the bonds alone": 28.8}, "other_conductivities_W_per_m_K": {"at 200 K": {"pure": 173, "with_defects": 40.2}, "at 400 K": {"pure": 71.1, "with_defects": 23.1}, "at 600 K": {"pure": 42.1, "with_defects": 17.0}, "with boundaries that limit free paths to 20 nm, at 300 K": {"pure": 8.03, "with_defects": 5.61}, "with boundaries that limit free paths to 100 nm, at 300 K": {"pure": 22.3, "with_defects": 10.2}, "with boundaries that limit free paths to 1000 nm, at 300 K": {"pure": 58.9, "with_defects": 16.3}}, "below_which_half_of_the_heat_is_carried_by_relaxation_times_at_300_K": {"frequency_THz": {"pure": 2.1}, "free_path_nm": {"pure": 770}}, "mean_scattering_rates_of_phonons_at_300_K_per_ns": {"0.5 THz": {"by_the_defects": 0.071, "by_their_mass_alone": 0.00027, "by_their_bonds_alone": 0.071, "in_the_pure_crystal": 0.77}, "1 THz": {"by_the_defects": 1.4, "by_their_mass_alone": 0.0045, "by_their_bonds_alone": 1.5, "in_the_pure_crystal": 5.0}, "1.5 THz": {"by_the_defects": 12, "by_their_mass_alone": 0.025, "by_their_bonds_alone": 13, "in_the_pure_crystal": 3.6}, "2 THz": {"by_the_defects": 68, "by_their_mass_alone": 0.099, "by_their_bonds_alone": 81, "in_the_pure_crystal": 3.9}, "3 THz": {"by_the_defects": 75, "by_their_mass_alone": 0.95, "by_their_bonds_alone": 73, "in_the_pure_crystal": 28}, "4 THz": {"by_the_defects": 66, "by_their_mass_alone": 0.76, "by_their_bonds_alone": 69, "in_the_pure_crystal": 160}}}, "lowest_resonance": {"frequency_THz": 2.5}, "the_guest's_neighbours": [{"to": "2 Ga", "distance_Å": 2.07, "stretching_constant_eV_per_Å2": 1.4}, {"to": "2 Ga", "distance_Å": 3.26, "stretching_constant_eV_per_Å2": -0.5}], "P's_neighbours_in_the_pure_crystal": [{"to": "4 Ga", "distance_Å": 2.37, "stretching_constant_eV_per_Å2": 6.4}], "principal_stiffnesses_against_moving_that_atom_alone_eV_per_Å2": {"F": [1.9, 3.2, 4.6], "P in the pure crystal": [13.1, 13.1, 13.1]}}, "HSE06": {"mean_conductivity_at_300_K_without_free_carriers_W_per_m_K": {"pure": 113, "1e17 per cm³": 112, "1e18 per cm³": 102, "1e19 per cm³": 68.3, "1e20 per cm³": 31.2, "1e21 per cm³": 12.1}, "defects_per_cm3_that_lower_it_by": {"a tenth": 1.1e+18, "half": 1.9e+19}, "with_1e20_defects_per_cm3": {"fall_at_300_K_percent": 72, "added_thermal_resistivity_at_300_K_m_K_per_kW": 23, "conductivity_at_300_K_with_part_of_the_scattering_W_per_m_K": {"the change of mass alone": 110, "the change of the bonds alone": 31.0}, "other_conductivities_W_per_m_K": {"at 200 K": {"pure": 189, "with_defects": 43.5}, "at 400 K": {"pure": 78.3, "with_defects": 25.1}, "at 600 K": {"pure": 46.7, "with_defects": 18.5}, "with boundaries that limit free paths to 20 nm, at 300 K": {"pure": 8.41, "with_defects": 5.83}, "with boundaries that limit free paths to 100 nm, at 300 K": {"pure": 23.6, "with_defects": 10.7}, "with boundaries that limit free paths to 1000 nm, at 300 K": {"pure": 63.2, "with_defects": 17.3}}, "below_which_half_of_the_heat_is_carried_by_relaxation_times_at_300_K": {"frequency_THz": {"pure": 2.1}, "free_path_nm": {"pure": 840}}, "mean_scattering_rates_of_phonons_at_300_K_per_ns": {"0.5 THz": {"by_the_defects": 0.064, "by_their_mass_alone": 0.00026, "by_their_bonds_alone": 0.064, "in_the_pure_crystal": 0.75}, "1 THz": {"by_the_defects": 1.3, "by_their_mass_alone": 0.0043, "by_their_bonds_alone": 1.3, "in_the_pure_crystal": 4.4}, "1.5 THz": {"by_the_defects": 9.8, "by_their_mass_alone": 0.024, "by_their_bonds_alone": 11, "in_the_pure_crystal": 3.4}, "2 THz": {"by_the_defects": 56, "by_their_mass_alone": 0.095, "by_their_bonds_alone": 65, "in_the_pure_crystal": 3.5}, "3 THz": {"by_the_defects": 78, "by_their_mass_alone": 0.93, "by_their_bonds_alone": 76, "in_the_pure_crystal": 24}, "4 THz": {"by_the_defects": 68, "by_their_mass_alone": 0.8, "by_their_bonds_alone": 73, "in_the_pure_crystal": 120}}}, "lowest_resonance": {"frequency_THz": 2.6}, "the_guest's_neighbours": [{"to": "2 Ga", "distance_Å": 2.06, "stretching_constant_eV_per_Å2": 1.3}, {"to": "2 Ga", "distance_Å": 3.29, "stretching_constant_eV_per_Å2": -0.5}], "P's_neighbours_in_the_pure_crystal": [{"to": "4 Ga", "distance_Å": 2.37, "stretching_constant_eV_per_Å2": 6.7}], "principal_stiffnesses_against_moving_that_atom_alone_eV_per_Å2": {"F": [2.0, 3.3, 4.6], "P in the pure crystal": [13.5, 13.5, 13.5]}}, "PBEsol": {"mean_conductivity_at_300_K_without_free_carriers_W_per_m_K": {"pure": 98.3, "1e17 per cm³": 96.7, "1e18 per cm³": 86.9, "1e19 per cm³": 58.5, "1e20 per cm³": 27.7, "1e21 per cm³": 10.9}, "defects_per_cm3_that_lower_it_by": {"a tenth": 8.2e+17, "half": 1.9e+19}, "with_1e20_defects_per_cm3": {"fall_at_300_K_percent": 72, "added_thermal_resistivity_at_300_K_m_K_per_kW": 26, "conductivity_at_300_K_with_part_of_the_scattering_W_per_m_K": {"the change of mass alone": 95.3, "the change of the bonds alone": 27.7}, "other_conductivities_W_per_m_K": {"at 200 K": {"pure": 168, "with_defects": 38.6}, "at 400 K": {"pure": 66.4, "with_defects": 22.1}, "at 600 K": {"pure": 38.3, "with_defects": 16.1}, "with boundaries that limit free paths to 20 nm, at 300 K": {"pure": 8.13, "with_defects": 5.64}, "with boundaries that limit free paths to 100 nm, at 300 K": {"pure": 22.0, "with_defects": 9.99}, "with boundaries that limit free paths to 1000 nm, at 300 K": {"pure": 56.3, "with_defects": 15.4}}, "below_which_half_of_the_heat_is_carried_by_relaxation_times_at_300_K": {"frequency_THz": {"pure": 2.0}, "free_path_nm": {"pure": 760}}, "mean_scattering_rates_of_phonons_at_300_K_per_ns": {"0.5 THz": {"by_the_defects": 0.099, "by_their_mass_alone": 0.00032, "by_their_bonds_alone": 0.099, "in_the_pure_crystal": 0.88}, "1 THz": {"by_the_defects": 2.1, "by_their_mass_alone": 0.0056, "by_their_bonds_alone": 2.2, "in_the_pure_crystal": 3.4}, "1.5 THz": {"by_the_defects": 21, "by_their_mass_alone": 0.033, "by_their_bonds_alone": 24, "in_the_pure_crystal": 3.5}, "2 THz": {"by_the_defects": 97, "by_their_mass_alone": 0.15, "by_their_bonds_alone": 110, "in_the_pure_crystal": 5.6}, "3 THz": {"by_the_defects": 72, "by_their_mass_alone": 1.4, "by_their_bonds_alone": 71, "in_the_pure_crystal": 32}, "4 THz": {"by_the_defects": 69, "by_their_mass_alone": 1.0, "by_their_bonds_alone": 72, "in_the_pure_crystal": 110}}}, "lowest_resonance": {"frequency_THz": 2.2}, "the_guest's_neighbours": [{"to": "2 Ga", "distance_Å": 2.06, "stretching_constant_eV_per_Å2": 1.8}, {"to": "2 Ga", "distance_Å": 3.25, "stretching_constant_eV_per_Å2": -0.5}], "P's_neighbours_in_the_pure_crystal": [{"to": "4 Ga", "distance_Å": 2.37, "stretching_constant_eV_per_Å2": 6.5}], "principal_stiffnesses_against_moving_that_atom_alone_eV_per_Å2": {"F": [1.6, 3.0, 4.8], "P in the pure crystal": [12.5, 12.5, 12.5]}}}, "agreement": "At 300 K, 1e20 of these defects per cm³ lower the mean conductivity by 72% in r²SCAN, 72% in HSE06 and 72% in PBEsol. So the methods agree closely on the added resistivity, whose largest value is 1.12 times the smallest. Beside that of the P that it replaces, the guest's mean stiffness is 75% lower in r²SCAN, 76% lower in HSE06 and 75% lower in PBEsol. In every method the change of the bonds alone scatters more than that of mass. The lowest resonance is at 2.5 THz in r²SCAN, 2.6 THz in HSE06 and 2.2 THz in PBEsol.", "structure": {"host": {"cell_in_Å": {"r²SCAN": {"a": 5.467}, "HSE06": {"a": 5.463}, "PBEsol": {"a": 5.474}}, "sites_in_r²SCAN": [["Ga", "4a", 0.0, 0.0, 0.0], ["P", "4c", 0.25, 0.25, 0.25]], "starting_structure": "a measured one from the Crystallography Open Database"}, "the_guest's_place_in_r²SCAN_as_fractions_of_the_cell": [0.251, 0.127, 0.25], "nearby_atoms_in_r²SCAN_in_Å_from_the_guest_with_x_along_a_and_y_in_the_plane_of_a_and_b": [["F", 0.0, 0.0, 0.0], ["Ga", -1.34, -0.82, -1.34], ["Ga", 1.34, -0.82, 1.34], ["Ga", 1.63, 2.3, -1.63], ["Ga", -1.64, 2.3, 1.64], ["P", 2.73, -2.08, -0.04], ["P", 0.04, -2.08, -2.73], ["P", -2.74, -2.08, 0.04], ["P", -0.04, -2.08, 2.74], ["P", -2.66, 0.67, -2.65], ["P", 2.65, 0.67, 2.66], ["P", 2.76, 0.64, -2.76], ["P", -2.76, 0.64, 2.76], ["Ga", -1.38, -3.48, 1.38], ["Ga", 1.38, -3.48, -1.38]]}, "notes": {"on all the methods": ["These values are for this defect alone, spread at random, with no clusters or precipitates. The higher concentrations may be far more than the crystal can dissolve.", "A charged defect comes with free carriers or with other defects that balance its charge, and their own scattering is left out, as is any heat that carriers conduct. For a shallow dopant, the free carriers can scatter more than the dopant does.", "The charge's pull on the ions is included only within the supercell. In 16 tests in r²SCAN, carrying it on to 11 Å by Coulomb's law typically raised the added resistivity by about 10% (from −4 to +21%), so it's probably a little low here, unless other charges screen that pull. The rates at the lowest frequencies typically rose by half, and at most nearly threefold, while some others fell. In 56 more tests it moved the lowest resonance by over 10% in about a tenth, and at most by a factor of two.", "In r²SCAN the guest has moved 0.7 Å off the site of the P that it replaces, so it isn't a plain substitution.", "Spin–orbit coupling is left out.", "In r²SCAN, the added resistivity at 1e20 per cm³ changes by 0.26% without the finest mesh of wavevectors, by relaxation times, and by 0.28% if the second neighbours' own force constants come from the strain alone.", "The pure crystal's own force constants and scattering rates were calculated once beforehand, in 113 core-hours, which the runs below leave out.", "VASP prints its BRMIX warning once in a charged cell's first, rough run, since that starts from neutral atoms' density. That one is harmless."]}, "run_times": ["r²SCAN relaxation in VASP, 2 runs (64 to 216 atoms): 517 to 1,490 s each on 32 vCPUs (AMD EPYC).", "r²SCAN relaxation in VASP (64 atoms): 75 s on 16 vCPUs (AMD EPYC).", "r²SCAN force constants in VASP (64 atoms): 1,223 s on 16 vCPUs (AMD EPYC).", "the change in the force constants, and the supercell's stability, 4 runs: 1 to 2 s each on 4 vCPUs (AMD EPYC, Intel Xeon).", "r²SCAN force constants in VASP, 5 runs (216 atoms): 873 to 2,606 s each on 32 vCPUs (AMD EPYC, Intel Xeon).", "the T-matrix, and the Boltzmann equation in phono3py, 3 runs: 316 to 468 s each on 16 vCPUs (AMD EPYC, Intel Xeon).", "the scattering's phase shifts, for any resonances, 3 runs: 70 to 125 s each on 16 vCPUs (AMD EPYC, Intel Xeon).", "HSE06 relaxation in VASP (64 atoms): 406 s on 16 vCPUs (Intel Xeon).", "HSE06 force constants in VASP, 2 runs (64 atoms): 672 to 2,165 s each on 16 vCPUs (AMD EPYC, Intel Xeon).", "PBEsol relaxation in VASP (64 atoms): 102 s on 16 vCPUs (Intel Xeon).", "PBEsol force constants in VASP (64 atoms): 424 s on 16 vCPUs (AMD EPYC)."]}